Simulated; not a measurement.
{"formula": "SrAu8Zn4", "space_group": "I4/mmm", "property": "Bader charges", "method": {"name": "r²SCAN, with Bader's analysis of the density", "program": "our DFT code", "known_error": "In our tests on over 100 crystals, our DFT code's and VASP's mean charges of an element differed by 0.01 e in the median, and by about 0.3 e at most, in perchlorates, where our DFT code's match a calculation with all the electrons."}, "notes": ["Sites are numbered by element in the order of the structure's list, and are given only where an element's atoms differ by 0.05 e or more.", "A Bader charge is not an oxidation state: in a salt it's usually smaller, and in an alloy it also counts how the atoms share the space.", "Our own script averages the atoms' charges, and gives any maximum of the density on a bond between two like atoms of a non-metal or metalloid to those atoms.", "Electrons between the atoms, as in an electride, count as an atom's unless the density has a maximum there.", "The values leave out spin–orbit coupling."], "structure": {"cell": {"a": 9.247, "c": 5.401}, "sites": [["Sr", "2a", 0, 0, 0], ["Au", "8i", 0.338, 0, 0], ["Au", "8j", 0.2785, 0.5, 0], ["Zn", "8f", 0.25, 0.25, 0.25]], "relaxed_in": "r²SCAN", "starting_structure": "a calculated one from the Alexandria database"}, "values": {"mean_charges_e": {"Sr": 1.45, "Au": -0.45, "Zn": 0.53}, "charges_of_unlike_sites_e": {"Au1": -0.42, "Au2": -0.48}, "mean_basin_volumes_Å3": {"Sr": 16.9, "Au": 20.8, "Zn": 11.9}}, "ground_state": {"method": "r²SCAN", "program": "our DFT code", "energy_above_hull_meV_per_atom": 0, "magnetic_order": "none"}, "run_times": {"this_property": ["Our DFT code, r²SCAN single point with Bader charges (13 atoms, 384 k-points): 30 s on 4 vCPUs (AMD EPYC)."]}}